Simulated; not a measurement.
{"series": "Ni in place of W at the grain boundaries of WSi2 (C11b)", "what_changes": "the boundary", "about": "These values are gathered from the members' own records, and the series may have further members that aren't given here. A pair of members is compared in the methods that have both. The methods disagree on it if two put it in opposite orders, each by more than any stated margin, and it's otherwise too close to tell if one is within that margin. Signs are counted likewise. A percentage is null where the mean size is within the margin. Agreement between methods doesn't show that they're right.", "quantities": [{"quantity": "segregation energy, in eV: the guest's lowest form at the boundary less its lowest in the bulk, so negative where it's bound", "methods_and_checks": ["r²SCAN relaxations, from a learned potential's search, with the other methods as single points on those structures, scaled to their own lattices. They're at 0 K, with one guest in a small periodic cell. A guest is kept to its named sort of site, in the bulk too, though it may prefer another. In our tests on 6 cases in conducting compounds, twice the area moved the lowest segregation energy by 0.03 eV on average (3% of the mean size, and at most 0.05 eV), and the change in the work of separation by 0.02 eV on average (2% of the mean size, and at most 0.03 eV). Harder searches on other potentials found a form over 0.05 eV lower, in the bulk or at the boundary, in 1 of 20 random cases, and on the faces in 1 of 20. The wider cells were of NiAl, RuAl and TiN, the searches were in those, ZrN and TaN, and neither had a silicide or an antisite. The perfect crystal's energy, from which a segregation energy counts, is corrected to a cell of 432 sites, by a method's own change there, or else by that of r²SCAN (or RPBE, for RPBE+D4). In MoSi2 and WSi2 a defect's energy can converge slowly with the cell's size. So a weak binding's sign may differ at a lower coverage. Too few measurements could be compared to pass or fail our segregation energies in conducting compounds. Against the only one, a loosely measured free energy in NiAl, r²SCAN bound the guest too strongly, by 438% of the measured size."], "members": [{"member": "(211) twin boundary", "r²SCAN": -0.87, "PBEsol": -0.78, "RPBE": -0.74}, {"member": "(112)[1-10] symmetric tilt boundary", "r²SCAN": -0.63, "PBEsol": -0.53, "RPBE": -0.45}, {"member": "(114)[1-10] symmetric tilt boundary", "r²SCAN": -1.96, "PBEsol": -1.7, "RPBE": -1.59}], "agreement": {"margin": 0.05, "all methods": {"on_each_member's_sign": {"agree": 3, "disagree": 0}, "on_each_pair's_order": {"agree": 3, "disagree": 0}}, "PBEsol against r²SCAN": {"on_each_member's_sign": {"agree": 3, "disagree": 0}, "on_each_pair's_order": {"agree": 3, "disagree": 0}, "mean_difference": 0.15, "mean_absolute_difference_as_percent_of_the_mean_size": 13.0, "mean_absolute_difference_in_changes_between_members_as_percent_of_their_mean_size": 12.8}, "RPBE against r²SCAN": {"on_each_member's_sign": {"agree": 3, "disagree": 0}, "on_each_pair's_order": {"agree": 3, "disagree": 0}, "mean_difference": 0.227, "mean_absolute_difference_as_percent_of_the_mean_size": 19.7, "mean_absolute_difference_in_changes_between_members_as_percent_of_their_mean_size": 18.0}}}, {"quantity": "change in the ideal work of separation, in eV for each guest, when the boundary is parted into two free faces, with the guest in its lowest form on or just under either face", "methods_and_checks": ["r²SCAN relaxations, from a learned potential's search, with the other methods as single points on those structures, scaled to their own lattices. They're at 0 K, with one guest in a small periodic cell. A guest is kept to its named sort of site, in the bulk too, though it may prefer another. In our tests on 6 cases in conducting compounds, twice the area moved the lowest segregation energy by 0.03 eV on average (3% of the mean size, and at most 0.05 eV), and the change in the work of separation by 0.02 eV on average (2% of the mean size, and at most 0.03 eV). Harder searches on other potentials found a form over 0.05 eV lower, in the bulk or at the boundary, in 1 of 20 random cases, and on the faces in 1 of 20. The wider cells were of NiAl, RuAl and TiN, the searches were in those, ZrN and TaN, and neither had a silicide or an antisite. Too few measurements could be compared to pass or fail our changes to cohesion in conducting compounds. r²SCAN had the right sign for 0 of 2 guests that mechanical tests find to strengthen NiAl's boundaries, or for 2 of 2 with the guest left where the cut finds it. No other compound was checked."], "members": [{"member": "(211) twin boundary", "r²SCAN": -1.83, "PBEsol": -1.78, "RPBE": -1.57}, {"member": "(112)[1-10] symmetric tilt boundary", "r²SCAN": -1.64, "PBEsol": -1.68, "RPBE": -1.53}, {"member": "(114)[1-10] symmetric tilt boundary", "r²SCAN": -0.6, "PBEsol": -0.72, "RPBE": -0.61}], "agreement": {"margin": 0.05, "all methods": {"on_each_member's_sign": {"agree": 3, "disagree": 0}, "on_each_pair's_order": {"agree": 2, "disagree": 0, "too_close_to_tell": 1}}, "PBEsol against r²SCAN": {"on_each_member's_sign": {"agree": 3, "disagree": 0}, "on_each_pair's_order": {"agree": 3, "disagree": 0}, "mean_difference": -0.0367, "mean_absolute_difference_as_percent_of_the_mean_size": 5.2, "mean_absolute_difference_in_changes_between_members_as_percent_of_their_mean_size": 13.8}, "RPBE against r²SCAN": {"on_each_member's_sign": {"agree": 3, "disagree": 0}, "on_each_pair's_order": {"agree": 2, "disagree": 0, "too_close_to_tell": 1}, "mean_difference": 0.12, "mean_absolute_difference_as_percent_of_the_mean_size": 9.3, "mean_absolute_difference_in_changes_between_members_as_percent_of_their_mean_size": 22.0}}}]}